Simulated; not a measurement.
{"formula": "ScTa2Ru5B2", "space_group": "Cmmm", "property": "electric field gradients and quadrupole couplings", "method": {"name": "r²SCAN", "program": "dft", "known_error": "In our tests on 74 crystals, 83 quadrupole couplings of various elements lay typically 10% from the measured ones, and within 25% four times in five, though small ones can be far off."}, "notes": ["The gradients are for atoms at rest. Vzz is the tensor's principal value of largest size. A coupling is the size of eQVzz/h, for the isotope's tabulated quadrupole moment Q (Stone, IAEA, INDC(NDS)-0833, 2021). A site's number counts its element's sites in the structure's order.", "Spin–orbit coupling is left out, which can move the gradients at and beside Ta. In our tests it moved some heavy elements' by next to nothing, and Bi's in Bi₂Se₃ by over half."], "caution": "Some of these results are doubtful; see the notes after them.", "values": {"sites": {"Sc": {"Vzz_1e21_V_per_m2": -1.89, "asymmetry": 0.87, "isotope": "45Sc", "quadrupole_coupling_size_MHz": 10.0, "highest_NQR_line_MHz": 1.98}, "Ta1": {"Vzz_1e21_V_per_m2": -4.03, "asymmetry": 0.55, "isotope": "181Ta", "quadrupole_coupling_size_MHz": 309, "highest_NQR_line_MHz": 64.2}, "Ta2": {"Vzz_1e21_V_per_m2": 2.61, "asymmetry": 0.0, "isotope": "181Ta", "quadrupole_coupling_size_MHz": 200, "highest_NQR_line_MHz": 42.9}, "Ru1": {"Vzz_1e21_V_per_m2": 8.97, "asymmetry": 0.75, "isotope": "101Ru", "quadrupole_coupling_size_MHz": 99.8, "highest_NQR_line_MHz": 27.5}, "Ru2": {"Vzz_1e21_V_per_m2": -5.83, "asymmetry": 0.13, "isotope": "101Ru", "quadrupole_coupling_size_MHz": 64.8, "highest_NQR_line_MHz": 19.4}, "Ru3": {"Vzz_1e21_V_per_m2": 1.86, "asymmetry": 0.19, "isotope": "101Ru", "quadrupole_coupling_size_MHz": 20.7, "highest_NQR_line_MHz": 6.16}, "Ru4": {"Vzz_1e21_V_per_m2": -4.19, "asymmetry": 0.26, "isotope": "101Ru", "quadrupole_coupling_size_MHz": 46.6, "highest_NQR_line_MHz": 13.8}, "B1": {"Vzz_1e21_V_per_m2": 0.07, "asymmetry": 0.14, "Vzz_axis": "along a", "isotope": "11B", "quadrupole_coupling_size_MHz": 0.065, "highest_NQR_line_MHz": 0.033}, "B2": {"Vzz_1e21_V_per_m2": -0.09, "asymmetry": 0.67, "Vzz_axis": "along c", "isotope": "11B", "quadrupole_coupling_size_MHz": 0.09, "highest_NQR_line_MHz": 0.048}}}, "structure": {"cell": {"a": 13.273, "b": 13.261, "c": 3.051}, "sites": [["Sc", "4i", 0, 0.1747, 0], ["Ta", "4e", 0.25, 0.25, 0], ["Ta", "4g", 0.3238, 0, 0], ["Ru", "2c", 0.5, 0, 0.5], ["Ru", "2d", 0, 0, 0.5], ["Ru", "8q", 0.1077, 0.3281, 0.5], ["Ru", "8q", 0.1816, 0.1031, 0.5], ["B", "4g", 0.1194, 0, 0], ["B", "4i", 0, 0.3769, 0]], "relaxed_in": "r²SCAN", "starting_structure": "a guess, made by putting other elements into another crystal's structure, and relaxing or resizing it with learned potentials"}, "ground_state": {"method": "r²SCAN", "program": "dft", "energy_above_hull_meV_per_atom": 0, "magnetic_order": "none"}, "notes_on_the_results": {"notes": ["By Löwdin's projections, B1's p orbital along the axis of Vzz holds 0.88 electrons, and the two across it 0.87 each on average; B2's p orbital along the axis of Vzz holds 0.84 electrons, and the two across it 0.89 each on average. These counts move charge from anions to cations, so they compare only between sites with like neighbours, and to about 0.03 electron. In our tests an imbalance of under 0.2 electron followed the gradient poorly.", "At Sc, Ta1, Ta2, Ru1, Ru2, Ru3 and Ru4, a coarser mesh of k-points may change the gradient by up to a quarter, or by 0.04 × 10²¹ V/m² where it is small.", "Where the asymmetry is near 1, Vzz's sign and axis say little."]}, "run_times": {"this_property": ["r²SCAN single point with electric field gradients, 2 runs (20 atoms): 35 s (324 k-points) and 43 s (704 k-points) on 16 vCPUs (Intel Xeon).", "r²SCAN single point (20 atoms, 324 k-points): 37 s on 16 vCPUs (Intel Xeon).", "Together these used 31 vCPU-minutes."]}}